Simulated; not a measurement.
{"formula": "Sr2NbVO6", "space_group": "I4/m", "property": "lattice thermal conductivity", "of": {"temperature_K": 300}, "method": {"name": "the phonons' Boltzmann equation with three-phonon, four-phonon and isotope scattering but none by spins, and wave-like tunnelling between branches, on forces from r²SCAN+U", "program": "The DFT code, phono3py 4.13 and FourPhonon 1.3, with our own scripts for the force constants", "known_error": "Our test against measurement left out runs that failed such a check."}, "notes": ["Nb and V are ordered here on sites with like surroundings, over which a real sample may mix them at random. The conductivity is the ordered model's. Scattering by disorder is left out, so the disordered alloy's may be several times lower, above all where it mixes unlike masses.", "The forces are those of the antiferromagnetic state that was calculated, at 0 K. Heat that the spins carry is left out, and so is their scattering of phonons. That scattering would lower the lattice's part, above all where the spins are disordered. In our test at 300 K, MnF₂, MnO and MnTe, and NiO and Fe₂O₃ with a U, came out at 0.7 to 1.4 times their measured conductivities, but Cr₂O₃ at 3.4 times.", "An element's sites are numbered in the order in which the structure lists them.", "Wavevectors q are in the reciprocal axes of the conventional cell.", "The remaining notes are on the crystal's structure and ground state.", "In our tests on oxides, the gap in r²SCAN with a U missed measured ones by 0.5 eV on average, and was about as often too wide as too narrow.", "r²SCAN+U can choose the wrong magnetic order, or give one to a crystal that really has none.", "With a U, an order of the d orbitals can distort a crystal far more than it really does."], "caution": "Some of these results are doubtful; see the notes after them.", "structure": {"cell": {"a": 5.546, "c": 8.082}, "sites": [["Sr", "4d", 0, 0.5, 0.25], ["Nb", "2a", 0, 0, 0], ["V", "2b", 0, 0, 0.5], ["O", "4e", 0, 0, 0.2454], ["O", "8h", 0.2149, 0.2863, 0]], "relaxed_in": "r²SCAN+U (U = 1 eV on V)", "starting_structure": "a calculated one from the Open Quantum Materials Database"}, "values": {"conductivity_W_per_m_K": null}, "ground_state": {"method": "r²SCAN+U", "program": "dft", "energy_above_hull_meV_per_atom": 0, "magnetic_order": "antiferromagnetic"}, "notes_on_the_results": {"notes": ["Those differ slightly, which adds to the error of any difference between the runs, and can by itself fail a check.", "The conductivity isn't settled, since the fitted force constants miss the cubic forces by 41.1%, where the limit is 25%. That is a failure of the fit, which in a magnet or a metal can come of the electrons changing their state as the atoms move.", "The solution itself came to 6.01 W/(m K), as a mean over directions. That and the figures below may be far off, and count as no values. The force constants were fitted to the forces in 64 randomly displaced supercells, with Born charges found by perturbation theory with PBEsol+U, on the crystal as relaxed in that, with a U of 2.4 eV on V.", "By direction, the solution came to 5.81 W/(m K) in the plane of a and b, and 6.41 along c.", "The heat capacity is 2.67 MJ/(m³ K). In displacements as large as classical thermal motion's, the cubic forces are 16% of the harmonic ones. The strongest bonds set that figure, which says little of a loosely held atom. Over all the modes, most of which carry little heat, the phonons' widths are on average 2.3% of their frequencies. Four-phonon collisions make 7% of the scattering of those that carry the heat.", "Half of the heat is carried by phonons below 91 cm⁻¹, and nine tenths below 335, in a spectrum that reaches 801. Half is carried by free paths of over 9.9 nm, in modes that hold 2.0% of the heat capacity. Half is carried by phonons that are faster than 3.2 km/s, and half by those that live longer than 4.2 ps. These medians follow whichever modes still carry the heat, so more scattering can raise them.", "By frequency, in steps of 50 cm⁻¹ from zero, the shares of the heat are 25, 28, 9, 15, 5, 5, 5 and 4%, with 5% above 400. By branch, counted from the lowest at each wavevector, the first 6 carry 17, 19, 20, 3, 1 and 1%, and the other 24 together 39%.", "These are the 8 modes with the largest shares of the heat on this mesh of 810 wavevectors, each with its number of equivalent wavevectors, its frequency, speed and lifetime, and their joint share: branch 3 at q = (1/9, 0, 0), ×4, 49 cm⁻¹, 7.1 km/s, 24 ps, 6.2%; branch 3 at q = (0, 0, 1/5), ×2, 55 cm⁻¹, 6.3 km/s, 26 ps, 3.5%; branch 3 at q = (1/9, 0, 1/5), ×8, 72 cm⁻¹, 6.2 km/s, 8.9 ps, 3.4%; branch 2 at q = (1/9, 0, 1/5), ×8, 42 cm⁻¹, 3.6 km/s, 19 ps, 2.6%; branch 3 at q = (1/9, 1/9, 0), ×4, 68 cm⁻¹, 6.5 km/s, 13 ps, 2.5%; branch 1 at q = (0, 0, 1/5), ×2, 31 cm⁻¹, 3.6 km/s, 57 ps, 2.5%; branch 2 at q = (0, 0, 1/5), ×2, 31 cm⁻¹, 3.6 km/s, 57 ps, 2.5%; branch 2 at q = (1/9, 0, 0), ×4, 29 cm⁻¹, 4.2 km/s, 27 ps, 2.4%. The modes nearest Γ also stand for the longer waves that the mesh misses, so their shares, and those of the lowest frequencies, depend on the mesh.", "It would be 7% higher without four-phonon scattering, the same with one isotope of each element, and 2% lower by relaxation times, which treat every collision as resisting the flow. Tunnelling between modes gives 9% of it, or 0.52 W/(m K), which is left out of the shares of the heat above. Our own correction for the longest sound waves, which phono3py's mesh samples poorly, gives 12% of the conductivity. In grains of 100 nm, whose walls scatter every phonon, it is 4.64 W/(m K), or 77% as much. That includes 0.52 W/(m K) of tunnelling, which was calculated again with the walls' scattering added to the modes' widths. Of the heat in those grains, tunnelling aside, half is carried below 145 cm⁻¹ and nine tenths below 357, and the lowest three branches carry 42%. Tunnelling isn't calculated again for the mean values without four-phonon scattering and with one isotope of each element, but is held at 0.52 W/(m K).", "By the fitted force constants, the lowest optical mode at Γ is 74 cm⁻¹, with 95% of its kinetic energy on O (51% on O1 and 44% on O2); and the lowest mode of the waves that double the cell, at q = (1/2, 1/2, 0), is 73 cm⁻¹, with 63% of its kinetic energy on O (32% on O2 and 31% on O1) and 37% on Sr. A mode can be low because its atoms are heavy, so these shares needn't show which atom is held most loosely.", "A separate calculation of its harmonic spectrum, by frozen waves, found no imaginary mode at its own wavevectors.", "The remaining notes are on the crystal's structure and ground state.", "The crystal's relaxation began in space group Fm-3m with 10 atoms in the primitive cell, and didn't keep that symmetry."]}, "run_times": {"this_property": ["Drawing of randomly displaced supercells: 2 s on 4 vCPUs (AMD EPYC).", "r²SCAN+U single point, 60 runs (spin-polarised): from 1.9 min (60 atoms, 30 k-points) to 38 min (100 atoms, 18 k-points) on 16 vCPUs, summing to 8.8 h.", "r²SCAN+U single point, 2 runs (60 atoms, 18 k-points, spin-polarised): 27 to 38 min each on 16 vCPUs (Intel Xeon).", "r²SCAN+U single point, 6 runs (spin-polarised): from 38 min to 72 min (both of those: 100 atoms, 12 k-points) on 32 vCPUs (Intel Xeon), summing to 5.4 h.", "r²SCAN+U single point, with its SCF unconverged, 6 runs (spin-polarised): from 16 min (100 atoms, 12 k-points) to 1.9 h (100 atoms, 18 k-points) on 16 vCPUs, summing to 4.6 h.", "PBEsol+U single point, 4 runs (20 atoms, spin-polarised): from 15 s (24 k-points, light settings) to 24 s (36 k-points) on 4 vCPUs (Intel Xeon), summing to 76 s.", "PBEsol+U single point (20 atoms, 192 k-points, spin-polarised): 34 s on 16 vCPUs (Intel Xeon).", "PBEsol+U search for the lowest filling of the orbitals, 2 runs (20 atoms, 12 k-points, spin-polarised, light settings): 13 to 66 s each on 4 vCPUs (Intel Xeon).", "PBEsol+U relaxation, 2 runs (20 atoms, spin-polarised): 24 s (150 k-points, 2 steps) and 49 s (72 k-points, 11 steps) on 16 vCPUs (Intel Xeon).", "PBEsol+U single point with band energies, 2 runs (20 atoms, 150 k-points, spin-polarised): 33 s (bands at 275 k-points) and 33 s (bands at 74 k-points) on 16 vCPUs (Intel Xeon).", "PBEsol+U DFPT permittivity and Born charges with their ground state (20 atoms, 150 k-points, further k-points of its own for the field's response, spin-polarised): 5.9 min on 16 vCPUs (Intel Xeon).", "phono3py and FourPhonon, phonon Boltzmann transport with three-phonon scattering and randomly sampled four-phonon processes, after a fit of force constants to given forces (10 atoms, 810 three-phonon q-points): 2.8 min on 16 vCPUs (AMD EPYC).", "Together these used 407 vCPU-hours."]}}